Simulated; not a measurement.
{"formula": "CdMoTeO6", "space_group": "P-42_1m", "property": "relaxed structure and ground state", "method": {"name": "BLYP", "program": "dft", "in_general": "The crystal is relaxed with density functional theory in a plane-wave PAW code, using BLYP, a GGA functional, with spin. DFT starts from a learned potential's guess (PET-MAD or PET-OMat) where that lies near the starting structure, and from the starting structure too where the guess goes far. A few collinear magnetic orders are tried wherever a moment survives, and the relaxation keeps the starting symmetry unless such an order lowers it. All this is at 0 K, for perfectly ordered crystals, without zero-point energy, spin–orbit coupling, a Hubbard U or long-range dispersion forces."}, "structure": {"cell": {"a": 5.41, "c": 9.9}, "sites": [["Cd", "2a", 0, 0, 0], ["Mo", "2c", 0, 0.5, 0.3045], ["Te", "2c", 0, 0.5, 0.758], ["O", "4e", 0.1813, 0.6813, 0.4088], ["O", "4e", 0.2851, 0.7851, 0.7901], ["O", "4e", 0.3112, 0.8112, 0.114]], "relaxed_in": "BLYP", "starting_structure": "a measured one from the Crystallography Open Database", "before_relaxation": {"space_group": "P-42_1m", "cell": {"a": 5.286, "c": 9.066}, "sites": [["Cd", "2a", 0, 0, 0], ["Mo", "2c", 0, 0.5, 0.314], ["Te", "2c", 0, 0.5, 0.7424], ["O", "4e", 0.1803, 0.6803, 0.4299], ["O", "4e", 0.2821, 0.7821, 0.7872], ["O", "4e", 0.309, 0.809, 0.1231]]}}, "values": {"volume_Å3_per_atom": 16.1, "density_g_per_cm3": 4.95, "formation_energy_eV_per_atom": -1.572, "band_gap_eV": 3.25, "least_direct_gap_eV": 3.35, "magnetic_order": "none"}, "measured": ["Measured at an unlisted temperature: a = 5.286 Å and c = 9.066 Å (Zhao et al., Journal of Materials Chemistry C, 2013; COD 7233205). The relaxed volume is 14.4% larger. In the measured cell, the relaxed fractional coordinates put every atom within 0.20 Å of its measured place."], "notes_on_the_results": {"notes": ["Relaxed CdMoTeO₆: space group P-42_1m, 18 atoms in the primitive cell, 16.10 Å³ per atom, 4.95 g/cm³", "Neighbours: Cd has 8 O (4 at 2.27 and 4 at 2.84 Å). Mo has 4 O (2 at 1.73 and 2 at 1.89 Å) [MoO₄ tetrahedron, angles 107 to 121°]. Te has 4 O (2 at 1.92 and 2 at 2.20 Å, the nearest two 98° apart). O1 has 1 Mo at 1.73 Å. O2 has 1 Mo at 1.89 Å, 1 Te at 2.20 Å (Mo–O–Te 142°) and 2 Cd at 2.84 Å. O3 has 1 Te at 1.92 Å and 2 Cd at 2.27 Å. The shortest Cd–Cd distance is 3.83 Å.", "The strongest bonds, judged by their lengths, form layers, and the shortest contact between those is O–O at 3.34 Å.", "Formation energy: −1.572 eV per atom, from hcp Cd (space group P6_3/mmc), bcc Mo (space group Im-3m), trigonal Te (space group P3_121) and O₂ molecules.", "Magnetism: no moments survive from a start with parallel spins.", "Band gap (BLYP): 3.25 eV, indirect, from Γ to a point near k = (0.46, 0, 0.48). The least direct gap is 3.35 eV, at a point near k = (0.45, 0.06, 0.5). Here k is in the reciprocal axes of the conventional cell."]}, "run_times": {"this_calculation": ["BLYP single point (18 atoms, 36 k-points, spin-polarised): 15 s on 4 vCPUs (AMD EPYC).", "BLYP relaxation, 2 runs (18 atoms, 36 k-points): 16 s (2 steps) and 23 s (11 steps) on 4 vCPUs (AMD EPYC).", "BLYP relaxation (18 atoms, 128 k-points, 2 steps): 15 s on 16 vCPUs (Intel Xeon).", "BLYP single point with band energies, 4 runs (18 atoms, 36 k-points): from 10 s (bands at 7 k-points) to 22 s (bands at 43 k-points) on 4 vCPUs (AMD EPYC), summing to 60 s.", "Together these used 12 vCPU-minutes."]}}